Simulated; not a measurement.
{"material": "amorphous Sc₀.₉Si₀.₁O₁.₅₅ on SiGe₃", "family": "amorphous insulators on silicon, germanium and other cubic channels", "design": {"channel": "SiGe3", "host": "Sc", "guest": "Si", "share": 0.1, "nitrogen": 0}, "what": "one cell of amorphous Sc₀.₉Si₀.₁O₁.₅₅", "formula": "Sc38O65Si4", "method": "Quenched from the melt with the learned potential PET-MAD, which also gave the vibrations, and relaxed with its cell in r²SCAN (our DFT code). The gap with vibrations is from one snapshot, so its difference from the gap at rest is noisy. A gap is at Γ. It passes over one filled level for every 20 anions, and up to as many empty ones that are spread over fewer than ten atoms. The number of empty levels that are passed over is 1 in r²SCAN, 0 in HSE06, and in dielectric-dependent PBE0 0 at rest and 0 in the snapshot. So those four gaps may not all end on the same level. With no empty level passed over in each, and the same filled ones, the gaps would be 4.29, 5.48, 6.21 and 5.81 eV. Our DFT code is version 0.2.0, and VASP is version 6.6.1, in our patched build r10. PET-MAD gives forces in two ways, as the gradient of its energy and by a quicker direct prediction, which needn't agree with it. This cell was quenched with the gradient, and the glasses in the method's own check against measurements with the direct forces. The optical permittivity is from r²SCAN in VASP.", "check_against_measurements": {"summary": "This method failed its check, against internal photoemission from one group on 12 channels and photoemission from seven groups on silicon. Between channels, a change in the insulator's conduction edge over the channel's valence edge was 0.68 eV off (root mean square), where 0.5 was allowed and predicting no change gives 0.70. A change of insulator was 0.69 eV off for electrons, against 0.64, and 0.87 for holes, against 0.92. Without silica, both were about twice as far off as predicting no change. Against internal photoemission, the conduction edges of insulators other than silica lay 0.5 eV too low on silicon, on average, and 0.5 eV too high on germanium. Barriers for holes were 0.7 eV too high on average, and Al₂O₃'s and HfO₂'s on silicon 0.9 to 2.3 eV too high. Nine of the alloy channels weren't compared, SiGe among them. The channel's gap, which the barrier for electrons subtracts, is unchecked, as are the density, the permittivity and the bonds.", "properties": {}}, "caveats": ["By our own rule, a cell is partly crystallised if its cations' strongest Bragg peak is over half a perfect crystal's. Glassy ones have 0.15 to 0.4 of it, and some lie between.", "The hybrid's gaps of these glasses can miss those of real films by about 2 eV either way. Silica's is 9.9 eV against a measured 8.9 (Afanas'ev and Stesmans, 2000)."], "quench_ps": 14.1, "partly_crystallised": false, "density_g_cm3": 3.583, "optical_permittivity_zz": 4.042, "gap_ev": {"r2scan": 4.407, "hse06": 5.478, "dielectric_dependent_pbe0": 6.213, "dielectric_dependent_pbe0_with_vibrations": 5.814}, "cations": {"Sc": {"anions_around": 5.921, "median_bond_angstrom": 2.12}, "Si": {"anions_around": 4.0, "median_bond_angstrom": 1.623}}, "largest_force_left_ev_angstrom": 0.072, "structure_from_learned_potential": {"lattice_angstrom": [[10.989, 0.0, 0.0], [0.0, 10.989, 0.0], [0.0, 0.0, 10.989]], "sites_fractional": [["O", 0.3687, 0.1233, 0.0765], ["Sc", 0.0478, 0.3597, 0.6336], ["O", 0.9491, 0.7272, 0.8663], ["O", 0.3739, 0.3469, 0.1547], ["Sc", 0.7254, 0.6843, 0.2528], ["Sc", 0.6216, 0.8578, 0.0609], ["Sc", 0.6387, 0.1626, 0.9063], ["Sc", 0.4818, 0.6424, 0.4708], ["Sc", 0.5614, 0.7843, 0.7245], ["Sc", 0.3724, 0.4637, 0.9716], ["O", 0.1449, 0.0331, 0.0876], ["O", 0.7162, 0.6798, 0.0572], ["O", 0.4466, 0.926, 0.7244], ["O", 0.924, 0.3216, 0.5012], ["O", 0.1764, 0.4973, 0.6081], ["O", 0.3409, 0.5848, 0.1366], ["O", 0.1725, 0.9759, 0.625], ["Sc", 0.8731, 0.5904, 0.7645], ["O", 0.2649, 0.3278, 0.9208], ["O", 0.8954, 0.6406, 0.201], ["O", 0.1772, 0.2275, 0.6704], ["O", 0.6524, 0.072, 0.5173], ["O", 0.1734, 0.2913, 0.4149], ["Sc", 0.8131, 0.9186, 0.8072], ["O", 0.2158, 0.8066, 0.1957], ["O", 0.4708, 0.1561, 0.8177], ["O", 0.4313, 0.8476, 0.0709], ["O", 0.631, 0.396, 0.2959], ["O", 0.7451, 0.7743, 0.7246], ["O", 0.6972, 0.8599, 0.232], ["O", 0.7021, 0.0561, 0.7531], ["O", 0.4206, 0.24, 0.5879], ["Sc", 0.9788, 0.4788, 0.1489], ["Sc", 0.4084, 0.9918, 0.9385], ["Sc", 0.7445, 0.3211, 0.1444], ["Si", 0.4016, 0.0463, 0.3532], ["O", 0.2135, 0.8449, 0.917], ["O", 0.9373, 0.208, 0.7177], ["O", 0.7956, 0.1829, 0.0129], ["Sc", 0.1861, 0.2247, 0.0425], ["O", 0.5361, 0.663, 0.2835], ["Sc", 0.516, 0.0821, 0.643], ["Si", 0.4497, 0.2182, 0.1527], ["O", 0.0772, 0.6294, 0.0752], ["O", 0.3905, 0.0268, 0.5023], ["O", 0.9676, 0.1147, 0.2198], ["O", 0.7175, 0.2923, 0.7879], ["Sc", 0.3095, 0.571, 0.7173], ["Sc", 0.073, 0.0975, 0.7571], ["O", 0.0459, 0.0803, 0.4369], ["Sc", 0.3888, 0.7847, 0.2432], ["Sc", 0.7868, 0.7145, 0.5466], ["Sc", 0.3217, 0.8551, 0.5919], ["O", 0.4623, 0.1771, 0.3024], ["O", 0.7767, 0.5298, 0.6209], ["Sc", 0.4897, 0.4987, 0.2159], ["Sc", 0.5075, 0.3414, 0.4583], ["O", 0.0811, 0.8154, 0.4052], ["Sc", 0.0685, 0.8093, 0.759], ["O", 0.8028, 0.9067, 0.9904], ["O", 0.4296, 0.6901, 0.6509], ["Sc", 0.9909, 0.9264, 0.5145], ["Sc", 0.23, 0.4239, 0.3026], ["O", 0.2033, 0.7319, 0.6643], ["O", 0.5581, 0.7236, 0.8999], ["O", 0.7071, 0.5436, 0.8473], ["Sc", 0.2152, 0.1323, 0.5085], ["Sc", 0.099, 0.9774, 0.2613], ["O", 0.7712, 0.6049, 0.4041], ["O", 0.2323, 0.0723, 0.8766], ["Sc", 0.6329, 0.4381, 0.6995], ["O", 0.0186, 0.9652, 0.898], ["O", 0.951, 0.9488, 0.6909], ["O", 0.2798, 0.5949, 0.8905], ["Sc", 0.9251, 0.0544, 0.0571], ["Sc", 0.7814, 0.4267, 0.4368], ["Sc", 0.6602, 0.9251, 0.4091], ["Sc", 0.0643, 0.7154, 0.2499], ["Sc", 0.1217, 0.6496, 0.5148], ["Sc", 0.2396, 0.6999, 0.035], ["O", 0.4361, 0.4356, 0.7873], ["O", 0.3941, 0.469, 0.3723], ["O", 0.6055, 0.7828, 0.5184], ["Si", 0.6323, 0.608, 0.9558], ["Sc", 0.3446, 0.2728, 0.7613], ["O", 0.112, 0.3447, 0.1756], ["O", 0.4843, 0.9368, 0.307], ["Sc", 0.0055, 0.2483, 0.3412], ["O", 0.5794, 0.2409, 0.0874], ["O", 0.9832, 0.8702, 0.1576], ["O", 0.8277, 0.8727, 0.4586], ["O", 0.1106, 0.5594, 0.3443], ["Sc", 0.9045, 0.7525, 0.0438], ["O", 0.9716, 0.4417, 0.7814], ["O", 0.0294, 0.1992, 0.9483], ["O", 0.5545, 0.5061, 0.0304], ["O", 0.8737, 0.3676, 0.2713], ["Sc", 0.8927, 0.3058, 0.8848], ["O", 0.5817, 0.0018, 0.9656], ["O", 0.8536, 0.4197, 0.034], ["Sc", 0.7745, 0.1876, 0.6321], ["Si", 0.1546, 0.9729, 0.9555], ["O", 0.5285, 0.4914, 0.5587], ["O", 0.3354, 0.7501, 0.4345], ["O", 0.2587, 0.0536, 0.323], ["O", 0.971, 0.6998, 0.6162], ["O", 0.6743, 0.3158, 0.5468]]}, "structure_after_r2scan": {"lattice_angstrom": [[11.176, -0.059, 0.257], [-0.059, 10.926, 0.02], [0.257, 0.02, 10.862]], "sites_fractional": [["O", 0.3725, 0.1225, 0.0748], ["Sc", 0.0572, 0.3549, 0.6178], ["O", 0.953, 0.7061, 0.8666], ["O", 0.3768, 0.3474, 0.1546], ["Sc", 0.7193, 0.6771, 0.2477], ["Sc", 0.6326, 0.8595, 0.0593], ["Sc", 0.6429, 0.1681, 0.9007], ["Sc", 0.4745, 0.6439, 0.4746], ["Sc", 0.5512, 0.7792, 0.7271], ["Sc", 0.3783, 0.4648, 0.9699], ["O", 0.1481, 0.0371, 0.0876], ["O", 0.715, 0.6816, 0.0495], ["O", 0.4476, 0.9277, 0.7256], ["O", 0.9142, 0.3171, 0.5016], ["O", 0.1769, 0.5024, 0.5982], ["O", 0.3483, 0.5944, 0.1376], ["O", 0.1577, 0.9687, 0.6291], ["Sc", 0.8747, 0.5828, 0.7585], ["O", 0.2634, 0.333, 0.926], ["O", 0.8917, 0.6356, 0.1929], ["O", 0.1802, 0.2243, 0.6712], ["O", 0.6342, 0.0768, 0.4923], ["O", 0.1554, 0.293, 0.4285], ["Sc", 0.7799, 0.9328, 0.804], ["O", 0.2163, 0.8053, 0.1981], ["O", 0.4776, 0.1579, 0.8269], ["O", 0.4565, 0.8646, 0.0872], ["O", 0.6319, 0.4021, 0.2912], ["O", 0.7334, 0.7782, 0.7276], ["O", 0.7013, 0.8558, 0.23], ["O", 0.696, 0.0744, 0.7276], ["O", 0.4335, 0.2476, 0.5989], ["Sc", 0.9795, 0.4758, 0.1439], ["Sc", 0.4242, 0.9912, 0.9349], ["Sc", 0.7454, 0.3176, 0.1432], ["Si", 0.3975, 0.0455, 0.3617], ["O", 0.2708, 0.8638, 0.9395], ["O", 0.9438, 0.2069, 0.7149], ["O", 0.798, 0.1772, 0.0058], ["Sc", 0.1852, 0.2239, 0.0451], ["O", 0.5312, 0.6639, 0.2869], ["Sc", 0.5217, 0.0878, 0.6383], ["Si", 0.449, 0.217, 0.1526], ["O", 0.0821, 0.6278, 0.077], ["O", 0.3758, 0.0355, 0.5131], ["O", 0.9642, 0.1121, 0.2182], ["O", 0.7273, 0.3001, 0.7873], ["Sc", 0.2967, 0.5687, 0.7203], ["Sc", 0.0714, 0.0962, 0.7667], ["O", 0.0386, 0.0758, 0.4369], ["Sc", 0.387, 0.7846, 0.2427], ["Sc", 0.7793, 0.7165, 0.5481], ["Sc", 0.316, 0.8579, 0.6071], ["O", 0.456, 0.1765, 0.3038], ["O", 0.7784, 0.5298, 0.6152], ["Sc", 0.4863, 0.4985, 0.2173], ["Sc", 0.5112, 0.3426, 0.4586], ["O", 0.0735, 0.8217, 0.4], ["Sc", 0.0493, 0.8108, 0.753], ["O", 0.8184, 0.9089, 0.9847], ["O", 0.4187, 0.6888, 0.6557], ["Sc", 0.9768, 0.9219, 0.522], ["Sc", 0.2245, 0.4235, 0.314], ["O", 0.1963, 0.7321, 0.6795], ["O", 0.5463, 0.7113, 0.9024], ["O", 0.707, 0.5426, 0.8431], ["Sc", 0.1998, 0.1221, 0.5083], ["Sc", 0.0989, 0.9735, 0.2637], ["O", 0.7707, 0.6114, 0.4004], ["O", 0.2433, 0.0845, 0.8719], ["Sc", 0.629, 0.4383, 0.6992], ["O", 0.0533, 0.9426, 0.8995], ["O", 0.9353, 0.9569, 0.7069], ["O", 0.2778, 0.5901, 0.8958], ["Sc", 0.9343, 0.0481, 0.0537], ["Sc", 0.7801, 0.4323, 0.4358], ["Sc", 0.6551, 0.9224, 0.405], ["Sc", 0.0554, 0.7149, 0.2485], ["Sc", 0.1369, 0.6634, 0.5079], ["Sc", 0.2425, 0.6998, 0.0371], ["O", 0.4368, 0.4342, 0.787], ["O", 0.3893, 0.4627, 0.3779], ["O", 0.5998, 0.7786, 0.5227], ["Si", 0.6311, 0.6054, 0.9543], ["Sc", 0.3435, 0.2623, 0.7694], ["O", 0.1122, 0.3424, 0.1834], ["O", 0.4776, 0.9306, 0.3248], ["Sc", 0.9985, 0.2452, 0.3383], ["O", 0.5823, 0.2336, 0.0888], ["O", 0.9867, 0.8685, 0.1556], ["O", 0.8185, 0.8802, 0.4657], ["O", 0.1099, 0.5629, 0.3467], ["Sc", 0.908, 0.7526, 0.0386], ["O", 0.9754, 0.4389, 0.7693], ["O", 0.0315, 0.1908, 0.9434], ["O", 0.5585, 0.4987, 0.0327], ["O", 0.8711, 0.3648, 0.2688], ["Sc", 0.8973, 0.3027, 0.8798], ["O", 0.6061, 0.984, 0.9286], ["O", 0.8586, 0.4163, 0.0305], ["Sc", 0.7874, 0.2046, 0.6254], ["Si", 0.1806, 0.9752, 0.956], ["O", 0.5392, 0.4982, 0.5522], ["O", 0.3164, 0.744, 0.4485], ["O", 0.2578, 0.049, 0.3274], ["O", 0.9672, 0.7168, 0.6088], ["O", 0.6735, 0.3182, 0.546]]}, "run_times": ["r²SCAN and HSE06 on the channel's crystal in our DFT code (8 atoms): 227 s on 16 vCPUs (AMD EPYC).", "melt and quench of the insulator on the channel with PET-MAD, 10 runs (234 atoms): 525 to 1,523 s each on 16 vCPUs (AMD EPYC, Intel Xeon).", "r²SCAN relaxation of the stack in our DFT code, 10 runs (234 atoms): 217 to 832 s each on 16 vCPUs (AMD EPYC, Intel Xeon).", "melt, quench and vibrations of the glass with PET-MAD, on its energy's gradient, 6 runs (107 atoms): 3,267 to 3,553 s each on 4 vCPUs (AMD EPYC).", "r²SCAN relaxation of the glass in our DFT code, 6 runs (107 atoms): 120 to 359 s each on 16 vCPUs (AMD EPYC, Intel Xeon).", "levels of the glass in our DFT code, once with HSE06 and twice with dielectric-dependent PBE0, 6 runs (107 atoms): 250 to 1,252 s each on 16 vCPUs (AMD EPYC, Intel Xeon)."]}